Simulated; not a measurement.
{"formula": "SnSbF5", "space_group": "Cc", "property": "infrared spectrum", "method": {"name": "r²SCAN, from the harmonic vibrations at Γ and the Born charges", "program": "dft", "known_error": "In our tests of r²SCAN on 200 measured infrared and Raman lines of 41 crystals, half of the frequencies were within 1.6% and nine in ten within 7%, soft ones worst, but no intensity was compared with a measurement."}, "notes": ["By symmetry, the optical modes are 19A′ + 20A″, seen in both Raman and infrared spectra.", "Only a few kinds of bond are examined in naming a mode's motion, so it may also stretch others.", "The lines are at their harmonic, transverse frequencies. Stability away from Γ wasn't calculated. Intensities are areas, averaged over directions and for a mole of the formula as it's written. A relative one has the largest as 100. Brackets give the direction of the field that is absorbed. Only the main shares of the kinetic energy are given.", "The values leave out spin–orbit coupling.", "The remaining notes are on the crystal's structure and ground state.", "The gap of a halide in r²SCAN is typically 25 to 35% too narrow, by our tests."], "caution": "Some of these results are doubtful; see the notes after them.", "structure": {"cell": {"a": 7.699, "b": 6.917, "c": 9.104, "beta": 101.02}, "sites": [["Sn", "4a", 0, 0.0091, 0], ["Sb", "4a", -0.0103, 0.5242, 0.7882], ["F", "4a", 0.0809, 0.2272, 0.8633], ["F", "4a", -0.0393, 0.2125, 0.1642], ["F", "4a", 0.1152, 0.4486, 0.6352], ["F", "4a", 0.2395, 0.6439, 0.8765], ["F", "4a", 0.2755, 0.0657, 0.1148]], "relaxed_in": "r²SCAN", "starting_structure": "a calculated one from the Alexandria database"}, "values": {"infrared_active_lines": 39, "strongest_line_cm-1": 83, "its_intensity_km_per_mol": 378, "total_intensity_km_per_mol": 3157, "highest_polar_longitudinal_frequency_cm-1": 615, "lines": [{"frequency_cm-1": 24, "symmetry": "A″ (∥ b)", "relative_intensity": 0, "raman_active": true, "kinetic_energy": "F 61%, Sn 38%"}, {"frequency_cm-1": 44, "symmetry": "A′ (⊥ b)", "relative_intensity": 2, "raman_active": true, "kinetic_energy": "Sb 44%, F 41%, Sn 15%"}, {"frequency_cm-1": 60, "symmetry": "A″ (∥ b)", "relative_intensity": 0, "raman_active": true, "kinetic_energy": "F 60%, Sn 21%, Sb 19%"}, {"frequency_cm-1": 61, "symmetry": "A′ (⊥ b)", "relative_intensity": 12, "raman_active": true, "kinetic_energy": "F 71%, Sn 25%"}, {"frequency_cm-1": 72, "symmetry": "A″ (∥ b)", "relative_intensity": 2, "raman_active": true, "kinetic_energy": "F 52%, Sb 26%, Sn 22%"}, {"frequency_cm-1": 83, "symmetry": "A′ (⊥ b)", "relative_intensity": 100, "raman_active": true, "kinetic_energy": "Sn 54%, F 40%"}, {"frequency_cm-1": 89, "symmetry": "A′ (⊥ b)", "relative_intensity": 29, "raman_active": true, "kinetic_energy": "F 90%"}, {"frequency_cm-1": 98, "symmetry": "A″ (∥ b)", "relative_intensity": 0, "raman_active": true, "kinetic_energy": "F 59%, Sb 25%, Sn 16%"}, {"frequency_cm-1": 101, "symmetry": "A″ (∥ b)", "relative_intensity": 0, "raman_active": true, "kinetic_energy": "F 53%, Sb 43%"}, {"frequency_cm-1": 112, "symmetry": "A′ (⊥ b)", "relative_intensity": 4, "raman_active": true, "kinetic_energy": "F 72%"}, {"frequency_cm-1": 121, "symmetry": "A′ (⊥ b)", "relative_intensity": 85, "raman_active": true, "kinetic_energy": "F 70%, Sn 29%"}, {"frequency_cm-1": 125, "symmetry": "A″ (∥ b)", "relative_intensity": 1, "raman_active": true, "kinetic_energy": "F 50%, Sn 32%, Sb 18%"}, {"frequency_cm-1": 130, "symmetry": "A″ (∥ b)", "relative_intensity": 0, "raman_active": true, "kinetic_energy": "F 54%, Sn 39%"}, {"frequency_cm-1": 137, "symmetry": "A′ (⊥ b)", "relative_intensity": 3, "raman_active": true, "kinetic_energy": "F 76%"}, {"frequency_cm-1": 143, "symmetry": "A″ (∥ b)", "relative_intensity": 8, "raman_active": true, "kinetic_energy": "F 88%"}, {"frequency_cm-1": 152, "symmetry": "A′ (⊥ b)", "relative_intensity": 0, "raman_active": true, "kinetic_energy": "F 50%, Sb 35%"}, {"frequency_cm-1": 180, "symmetry": "A″ (∥ b)", "relative_intensity": 25, "raman_active": true, "kinetic_energy": "F 40%, Sb 34%, Sn 26%"}, {"frequency_cm-1": 188, "symmetry": "A″ (∥ b)", "relative_intensity": 0, "raman_active": true, "kinetic_energy": "F 74%, Sn 17%"}, {"frequency_cm-1": 192, "symmetry": "A′ (⊥ b)", "relative_intensity": 40, "raman_active": true, "kinetic_energy": "F 72%, Sb 17%"}, {"frequency_cm-1": 193, "symmetry": "A′ (⊥ b)", "relative_intensity": 55, "raman_active": true, "kinetic_energy": "F 53%, Sb 34%", "motion": "stretches Sb–F"}, {"frequency_cm-1": 213, "symmetry": "A″ (∥ b)", "relative_intensity": 43, "raman_active": true, "kinetic_energy": "F 84%"}, {"frequency_cm-1": 215, "symmetry": "A′ (⊥ b)", "relative_intensity": 28, "raman_active": true, "kinetic_energy": "F 87%"}, {"frequency_cm-1": 223, "symmetry": "A′ (⊥ b)", "relative_intensity": 2, "raman_active": true, "kinetic_energy": "F 90%"}, {"frequency_cm-1": 228, "symmetry": "A″ (∥ b)", "relative_intensity": 86, "raman_active": true, "kinetic_energy": "F 86%"}, {"frequency_cm-1": 240, "symmetry": "A″ (∥ b)", "relative_intensity": 0, "raman_active": true, "kinetic_energy": "F 79%"}, {"frequency_cm-1": 243, "symmetry": "A″ (∥ b)", "relative_intensity": 5, "raman_active": true, "kinetic_energy": "F 89%"}, {"frequency_cm-1": 250, "symmetry": "A′ (⊥ b)", "relative_intensity": 25, "raman_active": true, "kinetic_energy": "F 86%"}, {"frequency_cm-1": 274, "symmetry": "A′ (⊥ b)", "relative_intensity": 12, "raman_active": true, "kinetic_energy": "F 73%, Sb 18%"}, {"frequency_cm-1": 282, "symmetry": "A″ (∥ b)", "relative_intensity": 0, "raman_active": true, "kinetic_energy": "F 81%, Sb 17%"}, {"frequency_cm-1": 305, "symmetry": "A′ (⊥ b)", "relative_intensity": 46, "raman_active": true, "kinetic_energy": "F 98%"}, {"frequency_cm-1": 310, "symmetry": "A″ (∥ b)", "relative_intensity": 28, "raman_active": true, "kinetic_energy": "F 92%"}, {"frequency_cm-1": 327, "symmetry": "A′ (⊥ b)", "relative_intensity": 42, "raman_active": true, "kinetic_energy": "F 93%"}, {"frequency_cm-1": 355, "symmetry": "A″ (∥ b)", "relative_intensity": 0, "raman_active": true, "kinetic_energy": "F 99%", "motion": "stretches Sb–F"}, {"frequency_cm-1": 360, "symmetry": "A′ (⊥ b)", "relative_intensity": 5, "raman_active": true, "kinetic_energy": "F 98%", "motion": "stretches Sb–F"}, {"frequency_cm-1": 400, "symmetry": "A″ (∥ b)", "relative_intensity": 39, "raman_active": true, "kinetic_energy": "F 90%", "motion": "stretches Sb–F"}, {"frequency_cm-1": 443, "symmetry": "A″ (∥ b)", "relative_intensity": 38, "raman_active": true, "kinetic_energy": "F 94%", "motion": "stretches Sb–F"}, {"frequency_cm-1": 445, "symmetry": "A′ (⊥ b)", "relative_intensity": 9, "raman_active": true, "kinetic_energy": "F 96%", "motion": "stretches Sb–F"}, {"frequency_cm-1": 580, "symmetry": "A′ (⊥ b)", "relative_intensity": 56, "raman_active": true, "kinetic_energy": "F 87%", "motion": "stretches Sb–F"}, {"frequency_cm-1": 611, "symmetry": "A″ (∥ b)", "relative_intensity": 0, "raman_active": true, "kinetic_energy": "F 86%", "motion": "stretches Sb–F"}]}, "ground_state": {"method": "r²SCAN", "program": "dft", "energy_above_hull_meV_per_atom": 33, "magnetic_order": "none"}, "notes_on_the_results": {"notes": ["The second strongest line, at 228 cm⁻¹, is 86% as strong as the strongest, so a small error could make them change places.", "The Born charges, as means over directions and each element's atoms, are 3.07 for Sn, 4.08 for Sb and −1.43 for F. A line's dipole needn't follow from the mean Born charges, since their principal values run from 2.53 to 3.80 for Sn, from 3.01 to 4.85 for Sb and from −3.35 to −0.49 for F.", "The lowest vibration at Γ, at 24 cm⁻¹, is too near zero to tell whether the crystal would distort.", "The remaining notes are on the crystal's structure and ground state.", "The crystal's relaxation moved far from the starting structure.", "The crystal lies 33 meV per atom above another structure of this formula, one built by analogy with a form of BaSbF₅, in space group Pbcm."]}, "run_times": {"this_property": ["r²SCAN DFPT Γ-point phonons, permittivity and Born charges with their ground state (14 atoms, 48 k-points, further k-points of its own for the field's response): 34 s on 16 vCPUs (Intel Xeon)."]}}